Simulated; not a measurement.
{"material": "amorphous Ti₀.₇Sc₀.₃O₁.₅₉N₀.₁₈ on monolayer MoS₂", "family": "amorphous insulators on monolayer channels", "design": {"channel": "MoS2", "host": "Ti", "guest": "Sc", "share": 0.3, "nitrogen": 0.1}, "what": "one periodic stack of amorphous Ti₀.₇Sc₀.₃O₁.₅₉N₀.₁₈ and monolayer MoS₂, with two interfaces", "formula": "Mo12Sc13Ti30H8N9O70S24", "method": "A stack is periodic, with one perfect trigonal prismatic sheet of 12 formula units between the two faces of a film of the insulator. The film was melted and quenched alone by the learned potential PET-MAD, with every mass set to 25 u, and four hydrogens on each face, which extra anions balance (two H₂O in an oxide). Restraints kept it within 21 Å, the anions apart, and each hydrogen on an anion near its face. That potential, with D3's dispersion, laid the sheet on the film and set the stack's height. Then r²SCAN+rVV10 relaxed its atoms for up to about eight steps at Γ, and r²SCAN at one other k-point lined up the sheet and the film's middle by the potentials at their atoms. The insulator's edges are medians over 6 cells of the glass alone, which PET-MAD quenched and r²SCAN relaxed. They are from PBE0 with 1/ε∞ of exact exchange, in one snapshot of PET-MAD's zero-point and 300 K vibrations. The sheet is cut from the 2H crystal, as r²SCAN+rVV10 relaxes that. Its edges are the free sheet's in HSE06, each moved as spin–orbit coupling moves r²SCAN's. The code is our DFT code, but for the crystal, the spin–orbit shifts and the glass's ε∞, which are VASP's.", "check_against_measurements": {"summary": "This method failed its check, against 20 barriers for holes by photoemission on MoS₂ and WS₂ of one or more layers. A change of insulator was 1.31 eV off (root mean square), where 0.5 was allowed and predicting no change gives 1.28. The values were 1.0 eV off, and the worst, one each of TiO₂ and ZnO, 2.5 eV. Three changes of channel on silica were 0.95 eV off, against 0.57. Six conduction edges by internal photoemission were from 0.4 eV too low to 1.4 eV too high. These figures are from before hydrogen was tethered to the anions in the melt. The channel's gap, which the barrier for electrons subtracts, is unchecked, as are the density, the permittivity and the bonds.", "properties": {}}, "caveats": ["The barriers rest on the dipoles of the film's faces, which the potential and the assumed amount of hydrogen set, and the standard errors leave that out. The potential feels no long-range field, and nothing keeps a film unpolarised. So a stack's barriers are for the film's middle, between faces whose own can differ by 2 eV. An insulator that is grown on a sheet may meet it quite differently, and its screening of the sheet's gap isn't included.", "A stack has a gap if r²SCAN gives it over 0.3 eV at its one k-point. The others are averaged in, and the mean is unsound if they are the majority.", "By our own rule, a cell is partly crystallised if its cations' strongest Bragg peak is over half a perfect crystal's. Glassy ones have 0.15 to 0.4 of it, and some lie between.", "The hybrid's gaps of these glasses can miss those of real films by about 2 eV either way. Silica's is 9.9 eV against a measured 8.9 (Afanas'ev and Stesmans, 2000).", "The quick quench leaves defects in some films, such as molecules of water, or silicon with under four anions."], "against_photoemission": "This very pair wasn't compared. In the check's TiO₂ on monolayer MoS₂, the barrier for holes is within 0.1 eV of one group's measured value. In the check's TiO₂ on multilayer MoS₂, the barrier for holes is 2.49 eV above one group's measured value. Those two groups' measurements conflict by about 2.5 eV, once the calculated change with thickness is allowed for. Nitrogen moves the valence edge, and this design may miss by another amount.", "this_stack": {"electron_barrier_ev": 1.092, "hole_barrier_ev": 0.924, "r2scan_gap_at_one_k_point_ev": 2.116}, "mean_of_all_stacks": {"electron_barrier_ev": 0.881, "hole_barrier_ev": 1.134, "percent_with_a_gap": 100.0}, "partly_crystallised": false, "strongest_bragg_peak_of_the_cations": 0.205, "closest_pair_across_without_hydrogen": {"atoms": "S–O", "angstrom": 2.99}, "hydrogens_on_no_anion": 0, "oxygens_with_two_or_more_hydrogens": 0, "quench_ps": 14.7, "structure_from_learned_potential": {"lattice_angstrom": [[11.0, 0.0, 0.0], [-5.5, 9.526, 0.0], [0.0, 0.0, 24.796]], "sites_fractional": [["Mo", 0.1364, 0.6411, 0.0611], ["S", 0.8049, 0.3102, 0.0004], ["S", 0.8049, 0.3078, 0.1244], ["Mo", 0.3038, 0.9754, 0.0619], ["S", 0.9701, 0.6425, 0.9993], ["S", 0.973, 0.6436, 0.1248], ["Mo", 0.1372, 0.142, 0.0622], ["S", 0.8052, 0.8088, 0.9994], ["S", 0.8048, 0.8093, 0.1249], ["Mo", 0.3036, 0.4749, 0.0614], ["S", 0.9716, 0.1417, 0.9991], ["S", 0.9708, 0.143, 0.1243], ["Mo", 0.4715, 0.8092, 0.0611], ["S", 0.1376, 0.4752, 0.9984], ["S", 0.1361, 0.4754, 0.1235], ["Mo", 0.471, 0.3089, 0.0623], ["S", 0.1371, 0.9757, 0.9995], ["S", 0.138, 0.9761, 0.1253], ["Mo", 0.6394, 0.6421, 0.0619], ["S", 0.3044, 0.3079, 0.9993], ["S", 0.3041, 0.3096, 0.1248], ["Mo", 0.8049, 0.9756, 0.0618], ["S", 0.4725, 0.6422, 0.9989], ["S", 0.4729, 0.6432, 0.1232], ["Mo", 0.6367, 0.1414, 0.0619], ["S", 0.3042, 0.8092, 0.9987], ["S", 0.3031, 0.8065, 0.1237], ["Mo", 0.8046, 0.4767, 0.0626], ["S", 0.4708, 0.1427, 0.9993], ["S", 0.47, 0.1415, 0.1245], ["Mo", 0.9713, 0.8091, 0.0623], ["S", 0.6378, 0.4752, 0.9996], ["S", 0.6371, 0.4755, 0.1252], ["Mo", 0.972, 0.3086, 0.0614], ["S", 0.6386, 0.9766, 0.9988], ["S", 0.6369, 0.9746, 0.1241], ["O", 0.4306, 0.9148, 0.2354], ["O", 0.6891, 0.2154, 0.8851], ["O", 0.2189, 0.3021, 0.6707], ["Sc", 0.0716, 0.9972, 0.446], ["O", 0.9241, 0.2026, 0.6596], ["Ti", 0.4332, 0.1504, 0.4929], ["Ti", 0.6614, 0.4061, 0.2807], ["O", 0.0569, 0.1824, 0.4525], ["Ti", 0.3452, 0.3182, 0.3528], ["Ti", 0.6746, 0.7774, 0.4461], ["O", 0.6361, 0.0417, 0.4609], ["O", 0.7597, 0.6221, 0.591], ["O", 0.1457, 0.4764, 0.629], ["Ti", 0.5667, 0.0738, 0.2676], ["N", 0.6558, 0.102, 0.6525], ["Ti", 0.0023, 0.486, 0.5631], ["Ti", 0.5396, 0.9599, 0.5235], ["Ti", 0.0822, 0.2782, 0.6122], ["O", 0.7259, 0.0629, 0.2483], ["O", 0.8411, 0.4651, 0.2407], ["Sc", 0.8875, 0.6375, 0.3896], ["O", 0.004, 0.8108, 0.329], ["O", 0.9851, 0.575, 0.509], ["Ti", 0.6463, 0.2541, 0.6096], ["O", 0.5356, 0.1322, 0.5545], ["O", 0.7409, 0.6383, 0.6975], ["O", 0.3666, 0.4958, 0.5343], ["Sc", 0.2995, 0.3984, 0.7402], ["O", 0.4808, 0.6163, 0.6289], ["O", 0.5904, 0.8024, 0.3863], ["O", 0.7141, 0.3551, 0.6813], ["Ti", 0.2086, 0.585, 0.3833], ["O", 0.2821, 0.9133, 0.3898], ["Ti", 0.7833, 0.0314, 0.6242], ["Ti", 0.6003, 0.4682, 0.4491], ["N", 0.229, 0.6565, 0.5468], ["O", 0.647, 0.5569, 0.2757], ["Ti", 0.6249, 0.2193, 0.8194], ["O", 0.2159, 0.2232, 0.578], ["O", 0.417, 0.4065, 0.4203], ["Ti", 0.3286, 0.1081, 0.7612], ["Sc", 0.1484, 0.769, 0.4893], ["Ti", 0.7973, 0.2516, 0.7055], ["N", 0.0573, 0.607, 0.3655], ["O", 0.6511, 0.3839, 0.7975], ["Sc", 0.5794, 0.6577, 0.3246], ["Ti", 0.1607, 0.7879, 0.3248], ["Ti", 0.5965, 0.6998, 0.6856], ["O", 0.9552, 0.0165, 0.2468], ["O", 0.5067, 0.1945, 0.4269], ["O", 0.0861, 0.9103, 0.5291], ["O", 0.2799, 0.7177, 0.4418], ["O", 0.6957, 0.6451, 0.3949], ["Sc", 0.7083, 0.2541, 0.3935], ["O", 0.6424, 0.6228, 0.4932], ["Ti", 0.1755, 0.8707, 0.6884], ["Ti", 0.092, 0.0012, 0.587], ["O", 0.4872, 0.2964, 0.3301], ["Sc", 0.6164, 0.4397, 0.7271], ["O", 0.241, 0.5527, 0.7374], ["N", 0.5461, 0.0687, 0.3432], ["O", 0.8398, 0.9319, 0.4606], ["O", 0.4314, 0.1029, 0.8165], ["O", 0.2993, 0.5557, 0.2255], ["Ti", 0.8961, 0.146, 0.2769], ["Ti", 0.3219, 0.6681, 0.6108], ["O", 0.5184, 0.78, 0.4913], ["O", 0.9754, 0.5688, 0.6274], ["O", 0.2193, 0.4693, 0.4474], ["O", 0.0408, 0.6977, 0.7156], ["Ti", 0.3281, 0.6195, 0.4948], ["O", 0.3715, 0.9479, 0.4951], ["N", 0.5195, 0.8111, 0.7182], ["O", 0.5158, 0.3443, 0.6155], ["Sc", 0.9634, 0.4527, 0.3014], ["O", 0.5107, 0.3549, 0.5107], ["N", 0.2657, 0.7566, 0.662], ["Ti", 0.3494, 0.7381, 0.262], ["Sc", 0.5555, 0.5223, 0.5656], ["O", 0.7417, 0.8698, 0.6548], ["O", 0.5834, 0.2348, 0.2422], ["O", 0.9583, 0.091, 0.3422], ["O", 0.7803, 0.4334, 0.3377], ["O", 0.02, 0.8508, 0.6389], ["Sc", 0.4635, 0.8892, 0.4017], ["Sc", 0.8638, 0.1284, 0.4926], ["O", 0.2242, 0.2473, 0.2802], ["O", 0.8032, 0.3456, 0.5749], ["N", 0.1273, 0.4015, 0.3446], ["O", 0.1547, 0.9701, 0.7458], ["O", 0.9646, 0.4084, 0.7243], ["O", 0.2631, 0.9894, 0.2949], ["O", 0.155, 0.6885, 0.262], ["Ti", 0.2102, 0.3991, 0.2766], ["Ti", 0.0009, 0.2453, 0.3866], ["Ti", 0.0914, 0.5679, 0.691], ["Ti", 0.4732, 0.9217, 0.6725], ["O", 0.0185, 0.3146, 0.5474], ["Sc", 0.2657, 0.324, 0.4843], ["Sc", 0.0977, 0.0256, 0.3063], ["O", 0.3868, 0.497, 0.3189], ["O", 0.7472, 0.4466, 0.4352], ["O", 0.4098, 0.2653, 0.7142], ["Ti", 0.8737, 0.6626, 0.6443], ["O", 0.4798, 0.8581, 0.5998], ["O", 0.0193, 0.3219, 0.2475], ["O", 0.8536, 0.245, 0.3323], ["N", 0.221, 0.1332, 0.3757], ["O", 0.5496, 0.7611, 0.2624], ["O", 0.7136, 0.1677, 0.7679], ["O", 0.0149, 0.7926, 0.4379], ["O", 0.2603, 0.24, 0.7952], ["O", 0.9623, 0.0625, 0.5893], ["O", 0.2584, 0.0501, 0.6324], ["O", 0.4979, 0.5398, 0.7355], ["O", 0.2627, 0.1321, 0.4835], ["Ti", 0.3355, 0.2391, 0.6391], ["O", 0.8767, 0.2615, 0.4332], ["O", 0.7268, 0.0307, 0.554], ["Ti", 0.3729, 0.0804, 0.3559], ["O", 0.3797, 0.9977, 0.7123], ["N", 0.3357, 0.7348, 0.3367], ["H", 0.3818, 0.5663, 0.2069], ["H", 0.841, 0.4392, 0.2036], ["H", 0.6201, 0.8516, 0.2485], ["H", 0.9294, 0.9749, 0.2115], ["H", 0.5521, 0.8485, 0.7563], ["H", 0.7347, 0.2754, 0.9156], ["H", 0.2036, 0.2064, 0.8271], ["H", 0.329, 0.6432, 0.7352]]}, "structure_after_r2scan": {"lattice_angstrom": [[11.0, 0.0, 0.0], [-5.5, 9.526, 0.0], [0.0, 0.0, 24.796]], "sites_fractional": [["Mo", 0.1043, 0.6682, 0.0605], ["S", 0.7722, 0.3371, 0.9992], ["S", 0.7715, 0.3343, 0.123], ["Mo", 0.2714, 0.0019, 0.0605], ["S", 0.9376, 0.6689, 0.9979], ["S", 0.939, 0.6692, 0.1243], ["Mo", 0.1047, 0.1684, 0.061], ["S", 0.7719, 0.8356, 0.998], ["S", 0.7717, 0.8361, 0.124], ["Mo", 0.2716, 0.5023, 0.0607], ["S", 0.9386, 0.1686, 0.9977], ["S", 0.9379, 0.1684, 0.1239], ["Mo", 0.4381, 0.8359, 0.0602], ["S", 0.1052, 0.5018, 0.9976], ["S", 0.1049, 0.5023, 0.1238], ["Mo", 0.4384, 0.335, 0.061], ["S", 0.1046, 0.0021, 0.9978], ["S", 0.1057, 0.0021, 0.1239], ["Mo", 0.6054, 0.6688, 0.0608], ["S", 0.2717, 0.3351, 0.998], ["S", 0.2714, 0.3354, 0.1239], ["Mo", 0.7713, 0.0025, 0.0606], ["S", 0.4386, 0.6686, 0.9976], ["S", 0.4394, 0.6705, 0.1227], ["Mo", 0.6035, 0.1676, 0.0606], ["S", 0.2708, 0.8351, 0.9973], ["S", 0.2706, 0.8346, 0.1233], ["Mo", 0.7718, 0.5035, 0.0614], ["S", 0.4381, 0.1688, 0.9975], ["S", 0.4372, 0.1676, 0.1238], ["Mo", 0.9386, 0.8356, 0.061], ["S", 0.605, 0.5019, 0.998], ["S", 0.6046, 0.5021, 0.1243], ["Mo", 0.9396, 0.3354, 0.0607], ["S", 0.6048, 0.0023, 0.9973], ["S", 0.604, 0.0018, 0.1234], ["O", 0.4246, 0.8905, 0.2347], ["O", 0.7189, 0.2193, 0.8824], ["O", 0.2343, 0.302, 0.6722], ["Sc", 0.0779, 0.9902, 0.4461], ["O", 0.9379, 0.1962, 0.6577], ["Ti", 0.4349, 0.1427, 0.4942], ["Ti", 0.6626, 0.3867, 0.2835], ["O", 0.0751, 0.1826, 0.452], ["Ti", 0.3457, 0.301, 0.3535], ["Ti", 0.6881, 0.7724, 0.4473], ["O", 0.6146, 0.0272, 0.4533], ["O", 0.775, 0.6216, 0.5901], ["O", 0.1612, 0.4768, 0.6298], ["Ti", 0.5618, 0.0546, 0.2661], ["N", 0.6716, 0.1019, 0.6496], ["Ti", 0.0228, 0.4901, 0.5624], ["Ti", 0.5496, 0.9587, 0.5192], ["Ti", 0.1023, 0.2846, 0.6144], ["O", 0.7208, 0.0393, 0.2505], ["O", 0.8421, 0.4451, 0.2432], ["Sc", 0.8924, 0.6233, 0.3927], ["O", 0.003, 0.7894, 0.3298], ["O", 0.0017, 0.5718, 0.5068], ["Ti", 0.6643, 0.2538, 0.6077], ["O", 0.5584, 0.1402, 0.5501], ["O", 0.7584, 0.6393, 0.6968], ["O", 0.3808, 0.4993, 0.5381], ["Sc", 0.3175, 0.4022, 0.741], ["O", 0.4977, 0.6157, 0.6301], ["O", 0.6029, 0.7918, 0.3858], ["O", 0.7288, 0.3534, 0.6795], ["Ti", 0.213, 0.5705, 0.3865], ["O", 0.2842, 0.8964, 0.3908], ["Ti", 0.7948, 0.0295, 0.6198], ["Ti", 0.6043, 0.459, 0.4484], ["N", 0.2429, 0.6557, 0.5474], ["O", 0.6522, 0.54, 0.2787], ["Ti", 0.6476, 0.2209, 0.8173], ["O", 0.231, 0.2271, 0.5793], ["O", 0.4198, 0.3938, 0.4197], ["Ti", 0.3486, 0.112, 0.7615], ["Sc", 0.1647, 0.7687, 0.487], ["Ti", 0.8136, 0.2507, 0.7033], ["N", 0.0606, 0.5916, 0.3697], ["O", 0.6724, 0.3846, 0.7958], ["Sc", 0.5808, 0.6385, 0.3262], ["Ti", 0.1614, 0.7708, 0.3262], ["Ti", 0.6153, 0.7018, 0.6856], ["O", 0.9545, 0.0017, 0.247], ["O", 0.5007, 0.1813, 0.427], ["O", 0.0905, 0.8984, 0.5305], ["O", 0.2997, 0.7165, 0.4416], ["O", 0.7007, 0.6297, 0.3959], ["Sc", 0.7049, 0.2301, 0.3988], ["O", 0.6521, 0.6157, 0.4932], ["Ti", 0.1935, 0.8759, 0.6878], ["Ti", 0.1044, 0.9998, 0.5854], ["O", 0.4848, 0.2773, 0.3295], ["Sc", 0.6338, 0.4394, 0.7258], ["O", 0.259, 0.5556, 0.7363], ["N", 0.5473, 0.0565, 0.3416], ["O", 0.8529, 0.9285, 0.4616], ["O", 0.4547, 0.104, 0.8151], ["O", 0.2963, 0.5314, 0.226], ["Ti", 0.8911, 0.1257, 0.2797], ["Ti", 0.3419, 0.6714, 0.6101], ["O", 0.5377, 0.7787, 0.4927], ["O", 0.9944, 0.5748, 0.6265], ["O", 0.2369, 0.4688, 0.4509], ["O", 0.0597, 0.7018, 0.7155], ["Ti", 0.345, 0.6197, 0.4956], ["O", 0.3687, 0.9432, 0.5033], ["N", 0.5379, 0.8135, 0.7179], ["O", 0.5306, 0.3436, 0.6151], ["Sc", 0.9642, 0.4374, 0.3045], ["O", 0.5047, 0.3489, 0.5108], ["N", 0.2821, 0.7607, 0.6608], ["Ti", 0.3446, 0.7157, 0.2619], ["Sc", 0.5685, 0.521, 0.5659], ["O", 0.7552, 0.868, 0.6498], ["O", 0.585, 0.2181, 0.2413], ["O", 0.9562, 0.0696, 0.344], ["O", 0.7808, 0.4151, 0.3408], ["O", 0.0339, 0.8562, 0.6399], ["Sc", 0.4725, 0.8745, 0.3945], ["Sc", 0.9074, 0.1401, 0.5012], ["O", 0.2193, 0.2257, 0.282], ["O", 0.8265, 0.3436, 0.5763], ["N", 0.1276, 0.3847, 0.3485], ["O", 0.175, 0.9727, 0.7462], ["O", 0.9805, 0.4086, 0.7214], ["O", 0.2613, 0.9683, 0.2956], ["O", 0.1494, 0.6618, 0.2645], ["Ti", 0.2056, 0.3778, 0.279], ["Ti", 0.9953, 0.2247, 0.3876], ["Ti", 0.1091, 0.5725, 0.6909], ["Ti", 0.4877, 0.922, 0.6721], ["O", 0.047, 0.3233, 0.5465], ["Sc", 0.282, 0.3228, 0.4884], ["Sc", 0.0955, 0.0053, 0.3065], ["O", 0.3858, 0.4777, 0.3189], ["O", 0.7468, 0.4288, 0.4384], ["O", 0.4277, 0.2662, 0.7136], ["Ti", 0.8906, 0.6655, 0.643], ["O", 0.4956, 0.8573, 0.5993], ["O", 0.016, 0.3031, 0.2513], ["O", 0.8527, 0.2254, 0.3361], ["N", 0.2217, 0.1126, 0.3759], ["O", 0.5448, 0.7362, 0.2624], ["O", 0.7315, 0.1654, 0.7654], ["O", 0.0223, 0.7865, 0.4382], ["O", 0.2798, 0.2429, 0.7952], ["O", 0.9743, 0.0651, 0.581], ["O", 0.2735, 0.0493, 0.6304], ["O", 0.516, 0.5402, 0.7355], ["O", 0.2628, 0.1241, 0.487], ["Ti", 0.3507, 0.2386, 0.639], ["O", 0.8756, 0.2383, 0.4384], ["O", 0.7364, 0.0342, 0.5492], ["Ti", 0.3703, 0.0632, 0.3567], ["O", 0.3991, 0.0026, 0.7107], ["N", 0.3361, 0.7141, 0.3367], ["H", 0.3884, 0.5471, 0.2159], ["H", 0.8339, 0.4018, 0.2085], ["H", 0.6143, 0.8291, 0.25], ["H", 0.9107, 0.9466, 0.2153], ["H", 0.5621, 0.8486, 0.7567], ["H", 0.757, 0.2867, 0.9114], ["H", 0.2177, 0.2081, 0.8258], ["H", 0.3468, 0.6466, 0.7352]]}, "definitions": "The barrier for holes is the channel's valence edge less the insulator's, and that for electrons is the insulator's conduction edge less the channel's. By our own rule, the glass's valence edge passes over one filled level for every 20 anions, which in oxides usually puts it 0.2 to 0.7 eV under the highest, and with nitrogen can put it further. Its conduction edge passes over up to as many empty levels that are spread over fewer than ten atoms.", "run_times": ["r²SCAN and HSE06 on the channel in our DFT code, 2 runs (3 to 12 atoms): 8 to 30 s each on 16 vCPUs (AMD EPYC, Intel Xeon).", "melt, quench and vibrations of the glass with PET-MAD, 6 runs (102 atoms): 2,116 to 2,300 s each on 4 vCPUs (AMD EPYC).", "r²SCAN relaxation of the glass in our DFT code, 6 runs (102 atoms): 143 to 603 s each on 16 vCPUs (AMD EPYC, Intel Xeon).", "levels of the glass in our DFT code, once with HSE06 and twice with dielectric-dependent PBE0, 6 runs (102 atoms): 251 to 407 s each on 16 vCPUs (AMD EPYC, Intel Xeon).", "melt and quench of the film with PET-MAD, 16 runs (130 atoms): 1,699 to 2,487 s each on 4 vCPUs (AMD EPYC).", "relaxation of the sheet on the film with PET-MAD and D3, 16 runs (166 atoms): 475 to 849 s each on 4 vCPUs (AMD EPYC).", "r²SCAN+rVV10 relaxation of the stack in our DFT code, 16 runs (166 atoms): 68 to 219 s each on 16 vCPUs (AMD EPYC, Intel Xeon)."]}